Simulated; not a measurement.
{"formula": "LaPdSbO6", "space_group": "P-31c", "property": "relaxed structure and formation energy", "method": {"name": "r²SCAN", "program": "dft", "known_error": "On oxides and halides in our tests, it missed measured formation enthalpies by 0.07 eV per atom and volumes by 1% on average. Its competing phases and elements may have used any of our builds. Put on one zero, their energies agreed within 0.13 meV per atom in nine of ten, but about one magnetic run in fifty ended in another state."}, "notes": ["A learned potential took the relaxation's first steps, and DFT finished it. No distortion of lower symmetry was looked for, except any that an order of spins or orbitals brings, so the crystal may be unstable against one.", "The values with spin–orbit coupling rest on a further run, with no atom moved. All the others leave it out.", "The hull is built from a list of measured and predicted phases of these elements, in the same method. Most of those were relaxed by a learned potential and then loosely by DFT, which in a few left the potential's cell as it was.", "In our tests the cohesive energies of 22 transition metals missed by 0.4 eV per atom on average, and a compound carries its elements' errors in proportion.", "Our list of phases has no other structure of this formula, so none was compared.", "In our tests on compounds of Rh, Ir, Pd, Pt or Au with oxygen or a halogen, the gap in r²SCAN was typically 30 to 50% narrower than HSE06's, which may itself be too wide."], "values": {"formation_energy_eV_per_atom": -1.908, "energy_above_hull_meV_per_atom": 0, "cohesive_energy_eV_per_atom": 4.98, "band_gap_eV": 2.27, "gap_is_direct": true, "least_direct_gap_eV": 2.27, "density_g_per_cm3": 6.19, "volume_Å3_per_atom": 13.79, "magnetic_order": "none", "formation_energy_with_spin_orbit_eV_per_atom": -1.906, "band_gap_with_spin_orbit_eV": 2.26, "least_direct_gap_with_spin_orbit_eV": 2.26, "dimensions_of_bonding": 3, "is_polar": false, "nearest_neighbours_Å": {"Sb–O": 1.99, "Pd–O": 2.0, "La–O": 2.44}, "neighbours": {"La": "6 O at 2.44 Å [LaO₆ octahedron, angles 86 to 94°]", "Pd": "6 O at 2.00 Å [PdO₆ octahedron, angles 81 to 94°]", "Sb": "6 O at 1.99 Å [SbO₆ octahedron, angles 82 to 94°]", "O": "1 Sb at 1.99 Å, 1 Pd at 2.00 Å (Sb–O–Pd 98°) and 1 La at 2.44 Å"}, "shortest_distances_of_other_pairs_Å": {"Pd–Sb": 3.02, "La–Pd": 4.0, "La–Sb": 4.0}, "lowest_mixture_of_other_formulas": [{"formula": "LaSbO4", "space_group": "P2_1/c", "share_of_atoms": 0.667, "formation_energy_eV_per_atom": -2.58, "structure_is_from": "the Materials Project"}, {"formula": "PdO2", "space_group": "Pnnm", "share_of_atoms": 0.333, "formation_energy_eV_per_atom": -0.449, "structure_is_by_analogy": true}], "energy_above_that_mixture_meV_per_atom": -38}, "structure": {"cell": {"a": 5.232, "c": 10.473}, "sites": [["La", "2b", 0, 0, 0], ["Pd", "2c", "1/3", "2/3", 0.25], ["Sb", "2d", "2/3", "1/3", 0.25], ["O", "12i", 0.0012, 0.3673, 0.6446]], "relaxed_in": "r²SCAN", "before_relaxation": {"source": "a guess, made by putting other elements into another crystal's structure, and relaxing or resizing it with learned potentials", "space_group": "P-31c", "cell": {"a": 5.232, "c": 10.489}, "sites": [["La", "2b", 0, 0, 0], ["Pd", "2c", "1/3", "2/3", 0.25], ["Sb", "2d", "2/3", "1/3", 0.25], ["O", "12i", 0.0013, 0.3698, 0.6441]]}}, "notes_on_the_results": {"notes": ["Through its 6 O, La shares corners with 6 Pd and 6 Sb. Through its 6 O, Pd shares edges with 3 Sb, and corners with 6 La. Through its 6 O, Sb shares edges with 3 Pd, and corners with 6 La.", "The formation energy is relative to double hcp La, fcc Pd (ferromagnetic in r²SCAN, unlike the real metal; the moments lower that metal by about 10 meV per Pd atom), rhombohedral Sb and O₂ molecules.", "The relaxed crystal is itself among the listed phases, one built by analogy with a form of BiPdSbO₆.", "No moments survive from a start with parallel spins.", "The band gap is direct, at a point near k = (0.54, −0.25, 0.42). The valence bands are as high at a point near k = (0.58, −0.21, 0.33), to within 0.01 eV. The conduction bands are as low at a point near k = (0.25, 0.25, 0.42), to within 0.01 eV. Here k is in the reciprocal axes of the conventional cell."]}, "run_times": {"relaxation_and_ground_state": ["The learned potential PET-MAD, first guess at the structure, which DFT may not use (18 atoms): 14 s on 4 vCPUs (AMD EPYC).", "r²SCAN single point, 3 runs (18 atoms): from 9 s (32 k-points) to 17 s (196 k-points) on 4 vCPUs (AMD EPYC), summing to 39 s.", "r²SCAN relaxation (18 atoms, 48 k-points, 5 steps): 16 s on 4 vCPUs (AMD EPYC).", "r²SCAN single point with band energies, 3 runs (18 atoms, 48 k-points): from 15 s (bands at 37 k-points) to 16 s (bands at 21 k-points) on 4 vCPUs (AMD EPYC), summing to 47 s.", "r²SCAN+SOC single point with band energies (18 atoms, 32 k-points, bands at 13 k-points): 13 s on 16 vCPUs (AMD EPYC).", "Together these used 11 vCPU-minutes."]}}